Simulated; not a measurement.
{"formula": "Ba3SrNi", "space_group": "Cc", "property": "Bader charges", "method": {"name": "r²SCAN+rVV10, with Bader's analysis of the density", "program": "our DFT code", "known_error": "In our tests on over 100 crystals, our DFT code's and VASP's mean charges of an element differed by 0.01 e in the median, and by about 0.3 e at most, in perchlorates, where our DFT code's match a calculation with all the electrons."}, "notes": ["Sites are numbered by element in the order of the structure's list, and are given only where an element's atoms differ by 0.05 e or more.", "A Bader charge is not an oxidation state: in a salt it's usually smaller, and in an alloy it also counts how the atoms share the space.", "Our own script averages the atoms' charges, and gives any maximum of the density on a bond between two like atoms of a non-metal or metalloid to those atoms.", "Electrons between the atoms, as in an electride, count as an atom's unless the density has a maximum there."], "caution": "The crystal's structure or ground state is in some doubt; see the notes after the results.", "values": {"mean_charges_e": {"Ba": 0.56, "Sr": 0.16, "Ni": -1.84}, "charges_of_unlike_sites_e": {"Ba1": 0.43, "Ba2": 0.63, "Ba3": 0.62}, "mean_basin_volumes_Å3": {"Ba": 49.2, "Sr": 57.7, "Ni": 42.1}}, "structure": {"cell": {"a": 8.777, "b": 17.623, "c": 7.767, "beta": 124.52}, "sites": [["Ba", "4a", 0, 0.0661, 0], ["Ba", "4a", 0.0105, 0.1937, 0.5314], ["Ba", "4a", 0.4895, 0.1881, 0.4784], ["Sr", "4a", 0.4946, 0.0655, 0.0104], ["Ni", "4a", 0.2466, 0.1838, 0.0056]], "relaxed_in": "r²SCAN+rVV10", "starting_structure": "a calculated one from the Alexandria database"}, "ground_state": {"method": "r²SCAN+rVV10", "program": "our DFT code", "energy_above_hull_meV_per_atom": 53, "magnetic_order": "antiferromagnetic"}, "notes_on_the_results": {"notes": ["The remaining notes are on the crystal's structure and ground state.", "Only some starts reach its moments, and DFT often gives such a metal moments that the real one lacks, so this one's may not be real."]}, "run_times": {"this_property": ["Our DFT code, r²SCAN+rVV10 single point with Bader charges (20 atoms, 96 k-points, spin-polarised): 6.0 min on 16 vCPUs (Intel Xeon)."]}}